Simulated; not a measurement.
{"formula": "Tl3Zn2VF9", "space_group": "P-3m1", "property": "relaxed structure and formation energy", "method": {"name": "r²SCAN+U (U = 1 eV on V)", "program": "our DFT code", "known_error": "On oxides and halides with a U in our tests, it missed measured formation enthalpies by 0.03 eV per atom and volumes by 1% on average. Its competing phases and elements may have used any of our builds. Put on one zero, their energies agreed within 0.13 meV per atom in nine of ten, but about one magnetic run in fifty ended in another state."}, "notes": ["A learned potential took the relaxation's first steps, and DFT finished it. No distortion of lower symmetry was looked for, except any that an order of spins or orbitals brings, so the crystal may be unstable against one.", "The values with spin–orbit coupling rest on a further run, with no atom moved and the spins started along c. All the others leave it out. In our tests on six compounds, our DFT code and VASP differed by 0.01 eV per atom on average in the coupling's effect on the formation energy.", "The hull is built from a list of measured and predicted phases of these elements, in the same method. Most of those were relaxed by a learned potential and then loosely by DFT, which in a few left the potential's cell as it was.", "The energies of the metals with a U, and of O₂, F₂ and Cl₂, each have a shift that is fitted to measured formation enthalpies.", "In our tests on fluorides of Cr and Co, the method favoured the metal's higher valence by about 0.2 eV per metal atom, which bears on the energy above the hull.", "A label such as Tl1 counts that element's sites, in the structure's order.", "The formation energy is relative to hcp Tl, hcp Zn, V's fitted energy and F₂'s fitted energy.", "Our list of phases has no other structure of this formula, so none was compared.", "In our tests on five chlorides and bromides, the gap in r²SCAN with a U was up to 1.5 eV too narrow. We have tested no fluoride, whose gap may be several eV too narrow.", "With spin–orbit coupling a gap in r²SCAN+U is usually too narrow, so it needn't be nearer the real one than the gap without.", "r²SCAN+U can choose the wrong magnetic order, or give one to a crystal that really has none."], "caution": "Some of these results are doubtful; see the notes after them.", "values": {"formation_energy_eV_per_atom": -2.443, "energy_above_hull_meV_per_atom": 1, "band_gap_eV": 1.66, "gap_is_direct": true, "least_direct_gap_eV": 1.66, "density_g_per_cm3": 7.51, "volume_Å3_per_atom": 14.23, "magnetic_order": "ferromagnetic", "kind_of_order_is_decided_in_this_method": false, "net_moment_μB_per_formula_unit": 3.0, "formation_energy_with_spin_orbit_eV_per_atom": -2.403, "band_gap_with_spin_orbit_eV": 1.5, "dimensions_of_bonding": 3, "is_polar": false, "nearest_neighbours_Å": {"Zn–F": 2.05, "V–F": 2.11, "Tl–F": 2.92}, "neighbours": {"Tl1": "12 F (6 at 2.92 and 6 at 2.93 Å) [TlF₁₂ cuboctahedron]", "Tl2": "12 F (9 at 2.93 and 3 at 2.94 Å) [TlF₁₂ cuboctahedron]", "Zn": "6 F (3 at 2.05 and 3 at 2.06 Å) [ZnF₆ octahedron]", "V": "6 F at 2.11 Å [VF₆ octahedron]", "F1": "2 Zn at 2.06 Å (180° apart) and 4 Tl at 2.93 Å", "F2": "1 Zn at 2.05 Å, 1 V at 2.11 Å (Zn–F–V 180°) and 4 Tl (1 at 2.92, 2 at 2.93 and 1 at 2.94 Å)"}, "shortest_distances_of_other_pairs_Å": {"Tl–Zn": 3.57, "Tl–V": 3.59}, "lowest_mixture_of_other_formulas": [{"formula": "TlZnF3", "space_group": "Pm-3m", "share_of_atoms": 0.667, "formation_energy_eV_per_atom": -2.36, "structure_is_from": "the Materials Project"}, {"formula": "TlVF3", "space_group": "Pm-3m", "share_of_atoms": 0.333, "formation_energy_eV_per_atom": -2.61, "structure_is_by_analogy": true}], "energy_above_that_mixture_meV_per_atom": 1}, "structure": {"cell": {"a": 5.86, "c": 7.18}, "sites": [["Tl", "1a", 0, 0, 0], ["Tl", "2d", "1/3", "2/3", 0.3327], ["Zn", "2d", "1/3", "2/3", 0.8361], ["V", "1b", 0, 0, 0.5], ["F", "3e", 0.5, 0, 0], ["F", "6i", 0.1692, 0.8308, 0.6704]], "relaxed_in": "r²SCAN+U (U = 1 eV on V)", "before_relaxation": {"source": "a calculated one from the Alexandria database", "space_group": "P-3m1", "cell": {"a": 5.974, "c": 7.317}, "sites": [["Tl", "1a", 0, 0, 0], ["Tl", "2d", "1/3", "2/3", 0.3319], ["Zn", "2d", "1/3", "2/3", 0.8356], ["V", "1b", 0, 0, 0.5], ["F", "3e", 0.5, 0, 0], ["F", "6i", 0.1692, 0.8308, 0.6703]]}}, "notes_on_the_results": {"notes": ["The lowest orders that were compared lie within 1 meV per magnetic atom of each other, so in this method the crystal would order only below about 10 K, if at all, unless other pairs of spins couple more strongly.", "Through its 12 F, Tl1 shares faces with 6 Tl, 6 Zn and 2 V, and corners with 12 Tl. Through its 12 F, Tl2 shares faces with 6 Tl, 5 Zn and 3 V, and corners with 12 Tl. Through its 6 F, Zn shares faces with 8 Tl, and corners with 3 Zn (Zn–F–Zn 180°) and 3 V. Through its 6 F, V shares faces with 8 Tl, and corners with 6 Zn.", "The magnetic order is undecided, since the lowest states are too close to rank with confidence.", "Occupations of the d shells' natural orbitals, out of 1 for each spin, with U = 1 eV on V: V, majority 0.99 × 3, 0.10 × 2 and minority 0.09 × 2, 0.03 × 3.", "The band gap is direct, at L. Both edges of the gap belong to the majority spin. The valence bands are as high at M, to within 0.01 eV."]}, "run_times": {"relaxation_and_ground_state": ["The learned potential PET-OMat, first guess at the structure, which DFT may not use (15 atoms): 8 s on 4 vCPUs (Intel Xeon).", "Our DFT code, r²SCAN+U single point, 4 runs: from 8 s (15 atoms, 4×4×4 k-mesh, light settings) to 27 s (30 atoms, 32 k-points, spin-polarised, light settings) on 4 vCPUs (Intel Xeon), summing to 64 s.", "Our DFT code, r²SCAN+U single point, 2 runs (30 atoms, 32 k-points, spin-polarised, light settings): 13 to 15 s each on 16 vCPUs (Intel Xeon).", "Our DFT code, r²SCAN+U relaxation, 4 runs (spin-polarised): from 7 s (15 atoms, 288 k-points, 2 steps) to 32 s (30 atoms, 144 k-points, 2 steps) on 16 vCPUs, summing to 62 s.", "Our DFT code, r²SCAN+U single point with band energies, 2 runs (15 atoms, 288 k-points, spin-polarised): 8 s (bands at 38 k-points) and 9 s (bands at 13 k-points) on 16 vCPUs.", "Our DFT code, r²SCAN+U single point with band energies (15 atoms, 36 k-points, bands at 10 k-points, spin-polarised): 16 s on 4 vCPUs (Intel Xeon).", "Our DFT code, r²SCAN+U+SOC single point with band energies, 2 runs (15 atoms, 36 k-points): 11 s (bands at 10 k-points) and 18 s (with a search for the band edges over many further k-points) on 16 vCPUs.", "Together these used 42 vCPU-minutes."]}}